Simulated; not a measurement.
{"formula": "Pd3Pb", "space_group": "Pm-3m", "property": "orbital make-up of the electronic states", "method": {"name": "r²SCAN, with Löwdin's projections of the states", "program": "our DFT code", "known_error": "In our tests on 61 crystals, our DFT code and VASP agreed within 0.05 eV on a centre and 1 point on a share nine times in ten, but another choice of orbitals often changes a share by 10 to 60% of itself, and typically moves a centre by 0.1 eV, or by 0.3 for an early metal's d and 0.7 for a metal's p."}, "notes": ["Our DFT code projects the states on free atoms' orbitals, made orthogonal by Löwdin's method, and our own script averages over energy, so counts and shares are approximate.", "A shell's centre is the mean energy of the middle 80% of its filled states, over all its element's atoms, and its marks are the means around their 10% and 90% points. Its count includes its share of the bonds, so a formally empty shell has one too.", "Energies are from the Fermi level, and states are counted down to −12 eV, or −17 for Pb 6s and Pb 6p. A shell may have gaps between its marks, so its centre is a mean and needn't be a level. Weight in a distant band can pull a mark far out, and the centre too.", "Densities of states are of both spins, and are converged to about 5%, except beside narrow peaks and in dips. Those at the Fermi level are averaged over about 0.1 eV, so beside a steep edge they take in its tail.", "The rest of the states lies in shells that aren't named, such as most elements' outer s, or in no orbital, as between the atoms. Most metals' empty p shells aren't projected on, so their neighbours' counts and shares take in part of that weight.", "These states are calculated without spin–orbit coupling, which would split Pb 6p."], "values": {"filled_shells": {"Pd 4d": {"electrons_per_atom": 9.4, "centre_eV": -2.38, "lower_mark_eV": -4.1, "upper_mark_eV": -0.8}, "Pb 6s": {"electrons_per_atom": 1.6, "centre_eV": -8.52, "lower_mark_eV": -10.1, "upper_mark_eV": -1.0}, "Pb 6p": {"electrons_per_atom": 2.3, "centre_eV": -3.86, "lower_mark_eV": -5.3, "upper_mark_eV": -1.4}}, "states_at_the_fermi_level_per_eV_per_atom": 0.17, "mean_states_per_eV_per_atom_in_ranges_from_the_fermi_level": {"−1.5 to 0 eV": 1.43, "−0.3 to 0 eV": 0.74, "0 to 0.3 eV": 0.061, "0 to 1.5 eV": 0.3}, "shares_at_the_fermi_level_percent": {"Pd 4d": 81, "Pb 6p": 9, "Pb 6s": 2, "the rest": 8}, "states_at_the_fermi_level_per_eV_per_atom_of_its_element": {"Pd 4d": 0.19, "Pb 6s": 0.013, "Pb 6p": 0.063}}, "structure": {"cell": {"a": 4.071}, "sites": [["Pd", "3c", 0, 0.5, 0.5], ["Pb", "1a", 0, 0, 0]], "relaxed_in": "r²SCAN", "starting_structure": "a measured one from the Crystallography Open Database"}, "ground_state": {"method": "r²SCAN", "program": "our DFT code", "energy_above_hull_meV_per_atom": 0, "magnetic_order": "none"}, "notes_on_the_results": {"notes": ["Within 1.5 eV of the Fermi level the density of states, per eV and atom and averaged over about 0.1 eV, is highest (2.94) at the lower end of that range. Within 1.5 eV of the Fermi level it is lowest (0.046) at +0.20 eV."]}, "run_times": {"this_property": ["Our DFT code, r²SCAN single point with density of states (4 atoms, 9×9×9 k-mesh, 16×16×16 k-mesh for the density of states): 10 s on 4 vCPUs (AMD EPYC)."]}}